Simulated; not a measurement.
{"formula": "Na2AgCeBr8", "space_group": "P-1", "property": "electric field gradients and quadrupole couplings", "method": {"name": "r²SCAN+rVV10", "program": "dft", "known_error": "In our tests on 74 crystals, none a known magnet or with a U, 83 quadrupole couplings lay typically 10% from the measured ones, but small ones can be far off, and in four salts with nearly degenerate d orbitals Fe's Mössbauer splittings were mostly 1.6 to 3 times too large."}, "notes": ["The gradients are for atoms at rest. Vzz is the tensor's principal value of largest size. A coupling is the size of eQVzz/h, for the isotope's tabulated quadrupole moment Q (Stone, IAEA, INDC(NDS)-0833, 2021). A site's number counts its element's sites in the structure's order.", "Spin–orbit coupling is left out, which can move the gradients at and beside Ce. In our tests it moved some heavy elements' by next to nothing, and Bi's in Bi₂Se₃ by over half.", "The gradients are those of the magnetic state, whose order, uneven filling of the orbitals or slight distortion can give a site a gradient or an asymmetry that the structure's symmetry forbids. Where it makes a site's atoms differ, the largest is given. An NQR line leaves out the hyperfine field of that order, which would split it.", "The remaining notes are on the crystal's structure and ground state.", "r²SCAN leaves the 4f electron of trivalent Ce at the Fermi level, which can make an insulator a metal. A partly filled 4f shell has several states in r²SCAN, and a calculation can end in one that is up to 0.1 eV per atom above the lowest.", "Without a U, the gap in r²SCAN+rVV10 of a compound with moments on an open d shell can be several times too narrow.", "r²SCAN+rVV10 can choose the wrong magnetic order, or give one to a crystal that really has none."], "caution": "Some of these results are doubtful; see the notes after them.", "structure": {"cell": {"a": 6.654, "b": 7.976, "c": 8.204, "alpha": 87.16, "beta": 87.44, "gamma": 58.09}, "sites": [["Na", "2i", 0.5026, 0.4982, 0.2364], ["Ag", "1a", 0, 0, 0], ["Ce", "1b", 0, 0, 0.5], ["Br", "2i", 0.0205, 0.2583, 0.2714], ["Br", "2i", 0.0231, 0.2241, 0.7541], ["Br", "2i", 0.454, 0.7815, 0.9905], ["Br", "2i", 0.4878, 0.7574, 0.4892]], "relaxed_in": "r²SCAN+rVV10", "starting_structure": "a calculated one from the Alexandria database"}, "values": {"sites": {"Na": {"Vzz_1e21_V_per_m2": 0.47, "asymmetry": 0.45, "isotope": "23Na", "quadrupole_coupling_size_MHz": 1.19, "highest_NQR_line_MHz": 0.616}, "Ag": {"Vzz_1e21_V_per_m2": 3.34, "asymmetry": 0.7}, "Ce": {"Vzz_1e21_V_per_m2": null}, "Br1": {"Vzz_1e21_V_per_m2": -6.17, "asymmetry": 0.89, "Vzz_axis": "towards a neighbouring Na", "isotope": "79Br", "quadrupole_coupling_size_MHz": 46.0, "highest_NQR_line_MHz": 25.9}, "Br2": {"Vzz_1e21_V_per_m2": 19.1, "asymmetry": 0.78, "Vzz_axis": "towards a neighbouring Ag", "isotope": "79Br", "quadrupole_coupling_size_MHz": 143, "highest_NQR_line_MHz": 78.2}, "Br3": {"Vzz_1e21_V_per_m2": 36.4, "asymmetry": 0.05, "Vzz_axis": "towards a neighbouring Ag", "isotope": "79Br", "quadrupole_coupling_size_MHz": 272, "highest_NQR_line_MHz": 136}, "Br4": {"Vzz_1e21_V_per_m2": 7.36, "asymmetry": 0.14, "Vzz_axis": "towards a neighbouring Ce", "isotope": "79Br", "quadrupole_coupling_size_MHz": 55.0, "highest_NQR_line_MHz": 27.6}}}, "ground_state": {"method": "r²SCAN+rVV10", "program": "dft", "energy_above_hull_meV_per_atom": 36, "magnetic_order": "antiferromagnetic", "kind_of_order_is_decided_in_this_method": false}, "notes_on_the_results": {"notes": ["In 10²¹ V/m², Vzz comes out as +7.16 (asymmetry 0.28) at Ce. That isn't given as a value, since the f shell may be partly filled, and this calculation can't be relied on for which of its orbitals are filled.", "By Löwdin's projections, Br2's p orbital along the axis of Vzz holds 1.70 electrons, and the two across it 1.82 each on average; Br3's p orbital along the axis of Vzz holds 1.65 electrons, and the two across it 1.94 each on average; Br4's p orbital along the axis of Vzz holds 1.71 electrons, and the two across it 1.84 each on average. These counts move charge from anions to cations, so they compare only between sites with like neighbours, and to about 0.03 electron. In our tests such counts followed large changes of a gradient, but not always those of about 10%.", "Where the asymmetry is near 1, Vzz's sign and axis say little.", "The remaining notes are on the crystal's structure and ground state.", "The crystal's relaxation moved far from the starting structure.", "The magnetic order is undecided, since the lowest states are too close to rank with confidence.", "The gap depends on the order: in r²SCAN+rVV10 and on the same k-points, another state, with a net moment of 1.0 μB per formula unit, has a gap that is 0.06 eV narrower.", "Its Ce comes out tetravalent, with no moment, which is doubtful in a compound without N, O, F or Cl: in our tests Ce was trivalent in all 30 such compounds that had a gap and a measured structure, though most of their formulas ask for that. So the real crystal, if it exists, may have moments on Ce, and then a narrower gap or none, whatever the method's usual error."]}, "run_times": {"this_property": ["r²SCAN+rVV10 single point with electric field gradients (24 atoms, 72 k-points, spin-polarised): 3.1 min on 16 vCPUs (Intel Xeon).", "r²SCAN+rVV10 single point (24 atoms, 72 k-points, spin-polarised): 80 s on 16 vCPUs (AMD EPYC).", "Together these used 71 vCPU-minutes."]}}